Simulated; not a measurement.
{"formula": "Pb3ZrTi2O9", "space_group": "Pmm2", "property": "point defect", "of": {"defect": "Pb vacancy", "site": ["Pb", "2g", 0, 0.3251, 0.0011]}, "method": {"name": "HSE06 supercell at one k-point, with the atoms held where r²SCAN left them after a search in PBEsol, and corrected for its size", "program": "VASP 6.6.1, with our DFT code for the band gap and the permittivities, and pydefect 0.10.1 for the correction", "known_error": "This sort of defect wasn't checked systematically, but donors' levels deeper than 0.1 eV were 0.3 eV from measured ones on average, and anion vacancies' 0.5 eV; it binds localised holes less deeply than our study in r²SCAN, by up to 2 eV in the widest gaps."}, "notes": ["Only the nearest neighbours are listed, so longer bonds may be left out.", "In such a compound of Pb and Ti, HSE06's gap may be too wide as well as too narrow, and the levels' depths err with it.", "The remaining notes are on the crystal's structure and ground state.", "The gap in r²SCAN is typically 20 to 30% too narrow, by our tests."], "caution": "Some of these results are doubtful; see the notes after them.", "structure": {"cell": {"a": 3.965, "b": 11.792, "c": 4.367}, "sites": [["Pb", "1a", 0, 0, 0], ["Pb", "2g", 0, 0.3251, 0.0011], ["Zr", "1d", 0.5, 0.5, 0.5586], ["Ti", "2h", 0.5, 0.1622, 0.5511], ["O", "1b", 0, 0.5, 0.6613], ["O", "1c", 0.5, 0, 0.6529], ["O", "1d", 0.5, 0.5, 0.1114], ["O", "2g", 0, 0.1625, 0.6438], ["O", "2h", 0.5, 0.163, 0.1517], ["O", "2h", 0.5, 0.3231, 0.6486]], "relaxed_in": "r²SCAN", "starting_structure": "a calculated one from the Materials Project"}, "values": {"host_band_gap_eV": 3.39, "stable_charges": null, "transition_levels": [{"charges": "0/-2", "above_valence_band_eV": null, "below_conduction_band_eV": null}]}, "ground_state": {"method": "r²SCAN", "program": "our DFT code", "energy_above_hull_meV_per_atom": 23, "magnetic_order": "none"}, "notes_on_the_results": {"notes": ["Charges from +2 to −2 were calculated, in a supercell of 90 atoms whose images lie 9.6 Å apart. There, at one mean-value k-point, away from Γ, VASP relaxed 39 defect structures with PBEsol, and then, with r²SCAN, the best at each charge that the defect held. A relaxation stops, often at its first step in the second functional, once it is predicted to gain under 4 meV more in the first or 8 meV in the second, and that gain is counted. One that runs out of steps may have up to 50 meV left. The size correction (after Kumagai and Oba) uses a static permittivity of 18 to 131 by axis. Of two sites it is on the one that is lowest at a charge of −2, by 0.33 eV in PBEsol. Its other charges were started only there, and on another site its levels may differ.", "VASP then ran HSE06 on three of the defect's structures and on the perfect cell, with the atoms held. Those are the states that were stable in r²SCAN or might become so, and the hybrid hasn't tested any other charge. The valence-band top is the perfect cell's highest level, moved by r²SCAN's step from its k-point to the true top, and the gap of 3.4 eV is HSE06's by our DFT code. These values leave out spin–orbit coupling, which narrows the ground state's gap by 0.02 eV.", "A carrier that is widely spread in r²SCAN isn't shown to be localised in the hybrid. In so small a cell its exchange with itself and the size correction then make its level too deep, so that isn't settled. In our tests such acceptors came out 0.15 to 0.35 eV deeper than measured.", "As the Fermi level rises through the gap, the defect's charge seems to go from 0 to −2. (0/−2) isn't settled, and came out 0.02 eV above the valence-band top and 3.37 eV below the conduction-band bottom. It takes more than one electron at once, but there the charge −1 lies 0.01 eV higher by a hydrogen-like estimate, so near that a negative U isn't shown. No positive state was found to be stable in the gap.", "Counting from the valence-band top, the study from r²SCAN's energies, in the same gap, has (0/−1) not settled; (−1/−2) at 0.11 eV. That study's energy at a charge of −1 isn't plain r²SCAN's, whose self-interaction tends to spread a carrier. The trapped hole's energy is taken from its orbital, as calculated in the same structure without that carrier.", "At a charge of −2, its 8 nearest O (at first 2.47 to 2.90 Å away) move by 0.1 to 0.4 Å outwards. At a charge of 0, one O atom nearby moves 2.1 Å towards the site, and then has 2 Zr at 2.01 to 2.20 Å, while one other O atom moves 1.4 Å, and two O have formed a bond of 1.49 Å.", "At a charge of 0, HSE06 leaves a force of 1.0 eV/Å, net of any in the perfect cell, on an atom, so that state might gain up to some tenths of an eV by relaxing.", "At a charge of 0 or above, the vacancy's holes can bond the anions around it in many ways. So further starting structures brought those anions together, or moved one towards the empty site. The most promising new structures, if any, were also relaxed in r²SCAN, and count where it finds them clearly lower. A still lower one isn't ruled out. At a charge of +2, r²SCAN's own state would be stable. It is left out, since this method can't put a further hole's energy on the same footing as the trapped first one's, so the defect may well turn positive.", "Another form of this crystal is 2 meV per atom lower, so this one may be unstable to a distortion that this supercell can't hold."]}, "run_times": {"this_property": ["Our DFT code, r²SCAN single point (15 atoms, 50 k-points): 11 s on 4 vCPUs (AMD EPYC).", "Our DFT code, HSE06 single point with band energies (15 atoms, 50 k-points, bands at 5 k-points): 1.9 min on 16 vCPUs (AMD EPYC).", "Our DFT code, r²SCAN single point with band energies (15 atoms, 96 k-points, bands at 4 k-points): 15 s on 4 vCPUs (AMD EPYC).", "Our DFT code, r²SCAN DFPT Γ-point phonons, permittivity and Born charges with their ground state (15 atoms, 72 k-points, further k-points of its own for the field's response): 53 s on 16 vCPUs (AMD EPYC).", "Our DFT code, r²SCAN DFPT Γ-point phonons with their ground state (15 atoms, 288 k-points): 2.2 min on 16 vCPUs (AMD EPYC).", "pydefect, finite-size charge corrections, 38 runs: 2 to 14 s each on 4 vCPUs, summing to 3.0 min.", "Its runs, timed or not, include those on the perfect crystal, and the semilocal search for the defect's structures."]}}